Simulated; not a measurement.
{"formula": "PtAu2F6", "space_group": "P2_1/c", "property": "Bader charges", "method": {"name": "r²SCAN+rVV10, with Bader's analysis of the density", "program": "our DFT code", "known_error": "In our tests on over 100 crystals, our DFT code's and VASP's mean charges of an element differed by 0.01 e in the median, and by about 0.3 e at most, in perchlorates, where our DFT code's match a calculation with all the electrons."}, "notes": ["A Bader charge is not an oxidation state: in a salt it's usually smaller, and in an alloy it also counts how the atoms share the space.", "Our own script averages the atoms' charges, and gives any maximum of the density on a bond between two like atoms of a non-metal or metalloid to those atoms.", "The values leave out spin–orbit coupling."], "caution": "The crystal's structure or ground state is in some doubt; see the notes after the results.", "values": {"mean_charges_e": {"Pt": 1.99, "Au": 0.69, "F": -0.56}, "mean_basin_volumes_Å3": {"Pt": 12.2, "Au": 20.8, "F": 12.3}}, "structure": {"cell": {"a": 5.413, "b": 5.523, "c": 8.653, "beta": 98.77}, "sites": [["Pt", "2a", 0, 0, 0], ["Au", "4e", 0.4569, 0.1961, 0.7503], ["F", "4e", 0.0222, 0.5079, 0.7249], ["F", "4e", 0.2152, 0.2135, 0.5328], ["F", "4e", 0.3064, 0.6943, 0.5302]], "relaxed_in": "r²SCAN+rVV10", "starting_structure": "a calculated one from the Alexandria database"}, "ground_state": {"method": "r²SCAN+rVV10", "program": "our DFT code", "energy_above_hull_meV_per_atom": 66, "magnetic_order": "none"}, "notes_on_the_results": {"notes": ["The remaining notes are on the crystal's structure and ground state.", "The crystal's relaxation moved far from the starting structure.", "In our tests on compounds of Rh, Ir, Pd, Pt or Au with oxygen or a halogen, so narrow a gap in r²SCAN+rVV10 was typically 45 to 65% narrower than HSE06's, which may itself be too wide."]}, "run_times": {"this_property": ["Our DFT code, r²SCAN+rVV10 single point with Bader charges (18 atoms, 168 k-points): 12 s on 16 vCPUs (AMD EPYC)."]}}